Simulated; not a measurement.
{"formula": "Ho10Mn13C18", "space_group": "I-43m", "property": "magnetic moments under pressure", "method": {"name": "r²SCAN, from cells of slightly less and more volume with the shape and atoms relaxed, at 0 K", "program": "our DFT code", "known_error": "In our tests of r²SCAN on three strongly magnetic metals, the net moment's fall with pressure was within 12% of the measured one in two of them, but three times too small in YFe₂, and in 29 crystals whose d ln m/d ln V was 1 or more, another meta-GGA found no magnetic order in half, and typically differed by a factor of two in the rest; none of those tests used our PAW files with 4f in the core."}, "notes": ["The remaining notes are on the crystal's structure and ground state.", "Ho is calculated as trivalent, with its 4f electrons held in the core, so their moment and levels are left out. Its PAW file is pslibrary's, regenerated with an added f projector that was set by agreement with VASP.", "A non-collinear magnetic order, of which none was calculated, may be lower.", "r²SCAN can give a metal moments that are too large, or that the real one lacks, and can choose the wrong order."], "caution": "The crystal's structure or ground state is in some doubt; see the notes after the results.", "structure": {"cell": {"a": 10.107}, "sites": [["Ho", "8c", 0.2053, 0.2053, 0.2053], ["Ho", "12d", 0.25, 0.5, 0], ["Mn", "2a", 0, 0, 0], ["Mn", "24g", 0.0783, 0.0783, 0.7377], ["C", "12e", 0.4315, 0, 0], ["C", "24g", 0.2418, 0.2418, 0.4616]], "relaxed_in": "r²SCAN", "starting_structure": "a calculated one from the Materials Project"}, "values": {"log_moment_slope_with_log_volume": 2.65, "hydrostatic_bulk_modulus_GPa": 146}, "ground_state": {"method": "r²SCAN", "program": "our DFT code", "energy_above_hull_meV_per_atom": 0, "magnetic_order_without_4f_moments": "ferrimagnetic", "kind_of_order_is_decided_in_this_method": false}, "notes_on_the_results": {"notes": ["With 2% less and more volume (steps of 0.02 in ln V), and the shape and atoms relaxed, in the same magnetic order, the pressure changes by +3.03 and −2.80 GPa, which is a bulk modulus of 146 GPa.", "The integral of the spin density's size, which is 0.73 μB per atom, changes by −5.44% when squeezed and by +5.16% when stretched, so d ln m/d ln V is 2.65. The net moment changes by +0.115 and −0.068 μB per formula unit.", "The remaining notes are on the crystal's structure and ground state.", "The magnetic order is undecided, since the lowest states are too close to rank with confidence.", "In its magnetic order, a distortion shifts atoms by up to 0.05 Å, which is averaged out in the structure that is given."]}, "run_times": {"this_property": ["Our DFT code, r²SCAN relaxation in a fixed cell, 5 runs (41 atoms, 6×6×6 k-mesh, spin-polarised): from 2.9 min (1 step) to 11 min (6 steps) on 16 vCPUs, summing to 28 min."]}}